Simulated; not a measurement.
{"formula": "Ga3Al2P3S3", "space_group": "Pmm2", "property": "point defect", "of": {"defect": "Ga vacancy", "site": ["Ga", "1a", 0, 0, 0]}, "method": {"name": "HSE06 supercell at one k-point, with the atoms held where r²SCAN left them after a search in PBEsol, and corrected for its size", "program": "VASP 6.6.1, with our DFT code for the band gap and the permittivities, our DFT code for the step to the valence-band top, and pydefect 0.10.1 for the correction", "known_error": "This sort of defect wasn't checked systematically, but donors' levels deeper than 0.1 eV were 0.3 eV from measured ones on average, and anion vacancies' 0.5 eV. Any check of this hybrid's levels against measurement, here or in the notes, used r²SCAN's step from the supercell's highest filled level to the valence-band top. None was repeated with the hybrid's own step, which is used here. That step is calculated in our DFT code, and is taken to be the same in VASP."}, "notes": ["At a charge of −1 or above, the vacancy's holes can bond the anions around it in many ways. So further starting structures brought those anions together, or moved one towards the empty site. The most promising new structures, if any, were also relaxed in r²SCAN, and count where it finds them clearly lower. A still lower one isn't ruled out.", "The remaining notes are on the crystal's structure and ground state.", "The gap in r²SCAN is typically 20 to 30% too narrow, by our tests."], "caution": "Some of these results are doubtful; see the notes after them.", "structure": {"cell": {"a": 3.784, "b": 11.364, "c": 5.423}, "sites": [["Ga", "1a", 0, 0, 0], ["Ga", "2h", 0.5, 0.1678, 0.492], ["Al", "2g", 0, 0.344, 0.9824], ["P", "1c", 0.5, 0, 0.7445], ["P", "2g", 0, 0.1737, 0.2393], ["S", "1b", 0, 0.5, 0.2175], ["S", "2h", 0.5, 0.3362, 0.7348]], "relaxed_in": "r²SCAN", "starting_structure": "a calculated one, made by putting other elements into a structure from the Materials Project or the Crystallography Open Database and relaxing it with the learned potential PET-OMat"}, "values": {"host_band_gap_eV": 2.67, "stable_charges": null, "transition_levels": [{"charges": "+1/-2", "above_valence_band_eV": null, "below_conduction_band_eV": null}, {"charges": "-2/-3", "above_valence_band_eV": 1.45, "below_conduction_band_eV": 1.22}]}, "ground_state": {"method": "r²SCAN", "program": "our DFT code", "energy_above_hull_meV_per_atom": 37, "magnetic_order": "none"}, "notes_on_the_results": {"notes": ["Charges from +1 to −3 were calculated, in a supercell of 66 atoms whose images lie 10.8 Å apart. There, at one mean-value k-point, away from Γ, VASP relaxed 24 defect structures with PBEsol, and then, with r²SCAN, the best at each charge that the defect held. A relaxation stops, often at its first step in the second functional, once it is predicted to gain under 4 meV more in the first or 8 meV in the second, and that gain is counted. One that runs out of steps may have up to 50 meV left. The size correction (after Kumagai and Oba) uses a static permittivity of 8.6 to 10.1 by axis. Of two sites it is on the one that is lowest at a charge of −3, by 0.01 eV in PBEsol. Its other charges were started only there, and on another site its levels may differ.", "VASP then ran HSE06 on six of the defect's structures and on the perfect cell, with the atoms held. Those are the states that were stable in r²SCAN or might become so, and the hybrid hasn't tested any other charge. The valence-band top is the perfect cell's highest level, moved by HSE06's own step from its k-point to the true top, and the gap of 2.7 eV is HSE06's by our DFT code. The step from the perfect cell's highest filled level to the valence-band top is 0.23 eV, by two HSE06 runs in our DFT code on r²SCAN's structures: the perfect supercell at its one k-point, and the crystal's own cell on a k-mesh. Having only one k-point shifts that level, usually downwards through the exact exchange, and counting the step from it cancels that error.", "The study in r²SCAN has these doubts. The closed shell at a charge of −1 came out unstable beside a stable open one, from whose structure it wasn't started. So a lower form or spin of it may have been missed, and its energy and levels aren't settled. That charge may be the lowest in mid-gap, so the energy there isn't settled. The hybrid ran only on its structures, so a level beside a charge of −1 isn't settled here either.", "A hybrid can put a charge's structures and spins in another order than r²SCAN does, and tends to favour bonds between anions. So any other one that r²SCAN had relaxed was to be repeated too, if by r²SCAN's differences of energy it would come within 0.2 eV of being stable in HSE06, or within 0.8 eV where it has more such bonds than r²SCAN's choice. That added one run, at a charge of −1, but that changes none of the stable states.", "As the Fermi level rises through the gap, the defect's charge seems to go from +1 to −2, then −3. (+1/−2) isn't settled, and came out 1.23 eV above the valence-band top and 1.44 eV below the conduction-band bottom. It takes more than one electron at once, but a charge between may be stable, so a negative U isn't shown. (−2/−3) lies 1.45 eV above the valence-band top and 1.22 eV below the conduction-band bottom.", "Counting from the valence-band top, the study from r²SCAN's energies, in the same gap, has (+1/−2) at 1.16 eV; (−2/−3) at 1.55 eV. Not all of that study's levels are settled.", "At a charge of −3, its 4 nearest P (at first 2.35 Å away) move about 0.2 Å inwards. At a charge of −2, with one unpaired electron and 65% of the atoms' spin on two P, its 4 nearest P (at first 2.35 Å away) move about 0.15 Å inwards. At a charge of +1, one P atom nearby moves 2.3 Å, into the empty site, and then has 3 P at 2.26 Å.", "No charge more positive than +1 was calculated, though one was stable low in the gap for most such vacancies that we took further, so a level may be missing. At a charge of +1 it has in effect become P on Ga's site beside a vacancy of P. No barrier to that change was calculated, so a plain vacancy may persist, with other levels. Only the nearest neighbours are listed, so longer bonds may be left out.", "HSE06 often makes so wide a gap too narrow, by a few tenths of an eV or, in the widest, by over 2 eV, so levels may lie further from one edge or both than is given, and one just inside the true gap may be missed.", "Separate calculations, on this crystal or similar ones, suggest that, at a charge of −1, the vacancy may have a lower structure than this search found, in which an atom of another element has left its own site for the empty one. So the values that this is estimated to change most aren't given, and others may be off by some tenths of an eV. The other values and notes are for the structures that were found, which may persist behind a barrier that wasn't calculated."]}, "run_times": {"this_property": ["Our DFT code, r²SCAN single point (11 atoms, 40 k-points): 10 s on 4 vCPUs (Intel Xeon).", "Our DFT code, HSE06 single point with band energies (11 atoms, 36 k-points, bands at 4 k-points): 73 s on 16 vCPUs (Intel Xeon).", "Our DFT code, r²SCAN single point with band energies (11 atoms, 96 k-points, bands at 4 k-points): 18 s on 4 vCPUs (Intel Xeon).", "Our DFT code, r²SCAN DFPT Γ-point phonons, permittivity and Born charges with their ground state (11 atoms, 64 k-points, further k-points of its own for the field's response): 59 s on 16 vCPUs (Intel Xeon).", "pydefect, finite-size charge corrections, 38 runs: 2 to 6 s each on 4 vCPUs, summing to 1.8 min.", "Our DFT code, HSE06 single point of the perfect supercell for the step to the valence-band top (66 atoms, 1 k-point): 19 s on 16 vCPUs (Intel Xeon).", "Our DFT code, HSE06 single point with band edges for the step to the valence-band top (11 atoms, 105 k-points): 18 s on 16 vCPUs (Intel Xeon).", "Its runs, timed or not, include those on the perfect crystal, and the semilocal search for the defect's structures."]}}